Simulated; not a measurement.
{"material": "AlN with Sc on 33.3% of the cation sites, with the dopants confined to every second basal plane, stress-free", "wanted": "its permittivity, stiffness and piezoelectric constants", "series": ["AlN with 16 Sc on cation sites, in a cell of 48 formula units, stress-free: the dopants' arrangement changes", "AlN with n Sc on cation sites, in a cell of 48 formula units, with the dopants confined to every second basal plane, stress-free: the number n changes"], "method": "Plane-wave PAW DFT in our DFT code, at 0 K, in a neutral periodic cell of 48 formula units, Al32Sc16N48, with a smooth cutoff centred at 570 eV (510 in HSE06). Structures were searched with the learned potential PET-MAD, and relaxed on the forces of r²SCAN+rVV10. The cell's a and c are relaxed, and it keeps its hexagonal shape. Values in r²SCAN, PBEsol, LDA and HSE06 are each relaxed again in that functional, on its own lattice. Gaps are between the last filled and the first empty level on four k-points that include Γ, after a search for lower electronic states. Optical permittivities and Born charges are by perturbation theory, on k-points that our DFT code refines. The ions' harmonic response, the stiffness and the Berry phases are by finite differences on the k-point (¼, ¼, ¼), and in HSE06 on those four points.", "definitions": "Permittivities are relative and at fixed strain, stiffnesses are at fixed field, and piezoelectric constants are the proper ones. All are those of one domain, with no part from moving walls, hopping defects or a change of phase. Axis 3 is c, from a cation to the anion that it bonds along c, and the tensors are averaged about it. d33f = e33/C33 and e31f = e31 − e33·C13/C33 are a clamped film's, kt² = e33²/(e33² + ε₀·ε33·C33), and the sound speed is the longitudinal one at open circuit. The effective polar frequency is that at which one vibration with all the Born charges' strength would give the ions' part of the permittivity. The shifts are means along axis 3, for a field or a strain along it, and linearity is tested only there. Coordinations are Hoppe's effective ones.", "known_errors": ["Mean errors of r²SCAN+rVV10 against measurements at room temperature, with marks that were set beforehand: undoped wurtzites' stiffness, 5% on 15 values (mark 10%); undoped wurtzites' piezoelectric constants, 17% on 6 values (mark 20%); undoped wurtzites' static permittivity, 8% on 5 values (mark 15%); AlScN's stiffness, 5% on 14 values (mark 10%) and 8% on 6 changes with doping (mark 50%); AlScN's piezoelectric constants e, 10% on 11 values (mark 20%) and 22% on 2 changes with doping (mark 50%); AlScN's piezoelectric constants d, 13% on 7 values (mark 30%); d33 in wurtzite alloys other than AlScN, 57% on 4 values (mark 30%), which misses; their gain in d33, 37% on 6 changes with doping (mark 50%); AlN alloys' coupling, 36% on 7 values (mark 30%) and 65% on 2 changes with doping (mark 50%), which misses; AlN alloys' sound speed, 6% on 5 values (mark 7%) and 20% on 3 changes with doping (mark 50%); AlN alloys' static permittivity, 19% on 8 values (mark 20%); wurtzites' optical permittivity, 12% on 11 values (mark 10%) and 37% on 5 changes with doping (mark 50%), which misses.", "For AlN and its alloys alone, the sizes were off by these amounts: static permittivity −35 to +15% (9 values); constants e −13 to +24% (14 values); constants d −22 to +28% (9 values); coupling −4 to +94% (7 values); stiffness −16 to +14% (19 values); optical permittivity −6 to −3% (3 values).", "Most alloys' measured values are films' or resonators', and laboratories differ by up to about half, so that error may not all be the method's. Strained films, GaN's piezoelectric constants and hosts other than AlN, GaN and ZnO weren't checked against measurements.", "Against denser k-meshes, in three alloys, the semilocal permittivities, stiffnesses and e33 moved by 0.2% at most, and the shears' e by under 2%.", "In 8 polar cells VASP, along our DFT code's patterns of shifts, differed on average by 12.6% in the ions' part of ε33, 1.2% in e33 and 0.3% in C33.", "In 12 nitride alloys, the standard deviation between two or three quasi-random arrangements was 0 to 8% in e33, 1 to 12% in d33f and 0 to 5% in ε33."], "phases": {"wurtzite": {"static_permittivity_33": {"r²SCAN+rVV10": 11.42, "r²SCAN": 11.44, "PBEsol": 12.36, "LDA": 12.14, "HSE06": 11.28}, "static_permittivity_11": {"r²SCAN+rVV10": 9.61, "r²SCAN": 9.65, "PBEsol": 10.16, "LDA": 9.96, "HSE06": 9.41}, "optical_permittivity_33": {"r²SCAN+rVV10": 5.11, "r²SCAN": 5.08, "PBEsol": 5.6, "LDA": 5.54, "HSE06": 4.86}, "optical_permittivity_11": {"r²SCAN+rVV10": 5.04, "r²SCAN": 5.02, "PBEsol": 5.48, "LDA": 5.43, "HSE06": 4.79}, "e33_C_per_m2": {"r²SCAN+rVV10": 1.95, "r²SCAN": 1.88, "PBEsol": 2.1, "LDA": 2.21, "HSE06": 1.97}, "e31_C_per_m2": {"r²SCAN+rVV10": -0.62, "r²SCAN": -0.6, "PBEsol": -0.65, "LDA": -0.68, "HSE06": -0.62}, "e15_C_per_m2": {"r²SCAN+rVV10": -0.3, "r²SCAN": -0.28, "PBEsol": -0.3, "LDA": -0.31, "HSE06": -0.29}, "d33_pm_per_V": {"r²SCAN+rVV10": 14.4, "r²SCAN": 13.3, "PBEsol": 18.4, "LDA": 19.7, "HSE06": 14.6}, "d31_pm_per_V": {"r²SCAN+rVV10": -5.6, "r²SCAN": -5.2, "PBEsol": -7.1, "LDA": -7.5, "HSE06": -5.6}, "d15_pm_per_V": {"r²SCAN+rVV10": -3.3, "r²SCAN": -3.1, "PBEsol": -3.5, "LDA": -3.5, "HSE06": -3.1}, "d33f_pm_per_V": {"r²SCAN+rVV10": 8.18, "r²SCAN": 7.77, "PBEsol": 9.82, "LDA": 10.1, "HSE06": 8.34}, "e31f_C_per_m2": {"r²SCAN+rVV10": -1.7, "r²SCAN": -1.59, "PBEsol": -1.92, "LDA": -2.08, "HSE06": -1.71}, "thickness_coupling_kt2_percent": {"r²SCAN+rVV10": 13.7, "r²SCAN": 12.6, "PBEsol": 15.8, "LDA": 17.2, "HSE06": 14.1}, "C33_GPa": {"r²SCAN+rVV10": 239, "r²SCAN": 242, "PBEsol": 214, "LDA": 219, "HSE06": 237}, "C11_GPa": {"r²SCAN+rVV10": 311, "r²SCAN": 310, "PBEsol": 295, "LDA": 309, "HSE06": 313}, "C12_GPa": {"r²SCAN+rVV10": 136, "r²SCAN": 133, "PBEsol": 135, "LDA": 143, "HSE06": 136}, "C13_GPa": {"r²SCAN+rVV10": 132, "r²SCAN": 129, "PBEsol": 130, "LDA": 139, "HSE06": 131}, "C44_GPa": {"r²SCAN+rVV10": 90, "r²SCAN": 90, "PBEsol": 85, "LDA": 89, "HSE06": 92}, "sound_speed_along_c_km_per_s": {"r²SCAN+rVV10": 9.07, "r²SCAN": 9.09, "PBEsol": 8.69, "LDA": 8.76, "HSE06": 9.06}, "gap_eV": {"r²SCAN+rVV10": 3.85, "r²SCAN": 3.87, "PBEsol": 3.45, "LDA": 3.43, "HSE06": 4.82}, "lattice_constants_A": {"r²SCAN+rVV10": [3.25, 5.071], "r²SCAN": [3.254, 5.085], "PBEsol": [3.256, 5.053], "LDA": [3.231, 5.005], "HSE06": [3.253, 5.066]}, "what_explains_them_in_r²SCAN+rVV10": {"c_over_a": 1.56, "mean_u": 0.389, "least_and_most_buckling_of_a_column_A": [0.39, 0.66], "volume_per_cation_site_A3": 23.2, "density_g_per_cm3": 3.363, "by_element": {"Sc": {"coordination": 3.9, "bond_A": 2.044, "bader_charge_e": 1.87, "born_charge_11_33_e": [3.11, 3.09], "shift_against_N_pm_per_MV_per_cm": 0.34, "shift_against_N_pm_per_percent_of_strain": 1.69}, "Al": {"coordination": 4.0, "bond_A": 1.919, "bader_charge_e": 2.49, "born_charge_11_33_e": [2.62, 2.75], "shift_against_N_pm_per_MV_per_cm": 0.25, "shift_against_N_pm_per_percent_of_strain": 1.04}, "N": {"coordination": 3.8, "bond_A": 1.95, "bader_charge_e": -2.28, "born_charge_11_33_e": [-2.78, -2.86]}}, "largest_shear_stress_that_the_held_shape_leaves_GPa": 0.3, "effective_polar_frequency_11_33_per_cm": [609, 533], "ions'_part_of_the_permittivity_33": {"linear": 6.31, "between fields of ±1 MV/cm": 6.3}, "with_the_ions_clamped": {"e33_C_per_m2": -0.55, "C33_GPa": 365}, "ions'_part_of_e33_C_per_m2": {"linear": 2.5, "between strains of ±0.5%": 2.5}}}}, "changes": {"from": "AlN with Sc on 33.3% of the cation sites, stress-free", "the wurtzite phase's static permittivity along c": {"r²SCAN+rVV10": -1.51, "r²SCAN": -1.45, "PBEsol": -1.55, "LDA": -1.62, "HSE06": -1.5, "methods_agree_on_the_sign": "yes"}, "the wurtzite phase's e33, in C/m²": {"r²SCAN+rVV10": -0.57, "r²SCAN": -0.53, "PBEsol": -0.59, "LDA": -0.64, "HSE06": -0.56, "methods_agree_on_the_sign": "yes"}, "the wurtzite phase's d33 with its plane clamped, in pm/V": {"r²SCAN+rVV10": -3.88, "r²SCAN": -3.55, "PBEsol": -4.7, "LDA": -5.19, "HSE06": -3.83, "methods_agree_on_the_sign": "yes"}, "the wurtzite phase's thickness coupling kt², in %": {"r²SCAN+rVV10": -7.3, "r²SCAN": -6.7, "PBEsol": -8.2, "LDA": -9.2, "HSE06": -7.3, "methods_agree_on_the_sign": "yes"}, "the wurtzite phase's C33, in GPa": {"r²SCAN+rVV10": 30, "r²SCAN": 29, "PBEsol": 29, "LDA": 32, "HSE06": 29, "methods_agree_on_the_sign": "yes"}}, "r²SCAN+rVV10_structure_of_the_wurtzite_phase": {"cell_A": [[9.751, 0.0, 0.0], [0.0, 11.26, 0.0], [0.0, 0.0, 10.142]], "fractional_positions": {"Sc": "0.9960 0.0085 0.9970; 0.9946 0.0051 0.4957; 0.9966 0.4930 0.9960; 0.1645 0.7505 0.9996; 0.9947 0.4945 0.4943; 0.1641 0.7500 0.4957; 0.3320 0.0061 0.9977; 0.5045 0.2500 0.9929; 0.3359 0.0082 0.4968; 0.3351 0.4955 0.9960; 0.5037 0.7487 0.9960; 0.3355 0.4904 0.4963; 0.5066 0.7534 0.4962; 0.6709 0.0044 0.9980; 0.8332 0.7474 0.9956; 0.6696 0.4954 0.4942", "Al": "0.1629 0.2510 0.9999; 0.9991 0.1711 0.2521; 0.1660 0.4131 0.2522; 0.1647 0.2512 0.4997; 0.9995 0.1725 0.7505; 0.1657 0.4126 0.7520; 0.9954 0.6674 0.2575; 0.1658 0.9187 0.2553; 0.9989 0.6649 0.7484; 0.1657 0.9187 0.7525; 0.3332 0.1719 0.2549; 0.5024 0.4118 0.2516; 0.5034 0.2471 0.5013; 0.3296 0.1707 0.7485; 0.5040 0.4164 0.7519; 0.3347 0.6652 0.2552; 0.5033 0.9203 0.2567; 0.3334 0.6661 0.7522; 0.5013 0.9188 0.7499; 0.8333 0.2521 0.9988; 0.6684 0.1662 0.2574; 0.8316 0.4114 0.2479; 0.6683 0.0027 0.5025; 0.8332 0.2477 0.4999; 0.6712 0.1679 0.7441; 0.8296 0.4130 0.7545; 0.6683 0.4956 0.0015; 0.6701 0.6667 0.2526; 0.8297 0.9153 0.2599; 0.8297 0.7519 0.5030; 0.6680 0.6618 0.7522; 0.8324 0.9169 0.7454", "N": "0.9967 0.0015 0.2108; 0.1660 0.2490 0.1902; 0.9997 0.1803 0.4387; 0.1642 0.4052 0.4363; 0.9996 0.0040 0.7051; 0.1651 0.2502 0.6881; 0.9981 0.1845 0.9379; 0.1664 0.4044 0.9368; 0.9990 0.4997 0.2078; 0.1656 0.7496 0.2118; 0.9844 0.6712 0.4428; 0.1662 0.9210 0.4391; 0.9978 0.4965 0.7060; 0.1664 0.7508 0.7052; 0.0001 0.6621 0.9325; 0.1635 0.9206 0.9377; 0.3338 0.0030 0.2103; 0.5026 0.2466 0.2006; 0.3328 0.1834 0.4420; 0.5051 0.4008 0.4359; 0.3331 0.0023 0.7060; 0.5008 0.2496 0.6941; 0.3205 0.1777 0.9339; 0.5133 0.4204 0.9370; 0.3344 0.4974 0.2074; 0.5013 0.7516 0.2088; 0.3367 0.6628 0.4397; 0.5121 0.9276 0.4415; 0.3336 0.4978 0.7074; 0.5020 0.7497 0.7072; 0.3329 0.6659 0.9373; 0.5020 0.9207 0.9345; 0.6687 0.0015 0.2053; 0.8320 0.2473 0.1893; 0.6697 0.1649 0.4474; 0.8307 0.3994 0.4313; 0.6669 0.0013 0.6923; 0.8346 0.2510 0.6881; 0.6823 0.1727 0.9290; 0.8196 0.4088 0.9417; 0.6668 0.4991 0.1948; 0.8335 0.7518 0.2020; 0.6795 0.6688 0.4373; 0.8199 0.9118 0.4472; 0.6681 0.4979 0.6992; 0.8319 0.7490 0.6943; 0.6691 0.6505 0.9377; 0.8333 0.9160 0.9293"}}, "run_times": ["one phase's search with PET-MAD, and its r²SCAN+rVV10 relaxations in our DFT code, 2 runs (96 atoms): 152 to 217 s each on 8 vCPUs (AMD EPYC).", "r²SCAN+rVV10 relaxations and responses to fields and strains, for 1 phase, in our DFT code (96 atoms): 731 s on 16 vCPUs (AMD EPYC).", "the phases relaxed again in r²SCAN, in our DFT code, with steps from PET-MAD (96 atoms): 40 s on 8 vCPUs (AMD EPYC).", "r²SCAN relaxations and responses to fields and strains, for 1 phase, in our DFT code (96 atoms): 470 s on 16 vCPUs (AMD EPYC).", "the phases relaxed again in PBEsol, in our DFT code, with steps from PET-MAD (96 atoms): 46 s on 8 vCPUs (AMD EPYC).", "PBEsol relaxations and responses to fields and strains, for 1 phase, in our DFT code (96 atoms): 409 s on 16 vCPUs (AMD EPYC).", "the phases relaxed again in LDA, in our DFT code, with steps from PET-MAD (96 atoms): 37 s on 8 vCPUs (AMD EPYC).", "LDA relaxations and responses to fields and strains, for 1 phase, in our DFT code (96 atoms): 349 s on 16 vCPUs (AMD EPYC).", "HSE06 relaxations and responses to fields and strains, for 1 phase, in our DFT code (96 atoms): 124 s on one H200."]}